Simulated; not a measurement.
{"formula": "LiTl3Pu2S6", "space_group": "C2/m", "property": "relaxed structure and formation energy", "method": {"name": "r²SCAN+rVV10", "program": "dft", "known_error": "On compounds of Pa to Cm in our tests, with or without rVV10, it missed over 50 measured formation enthalpies by 0.07 to 0.08 eV per atom and 147 volumes by 2.2% on average."}, "notes": ["A learned potential took the relaxation's first steps, and DFT finished it. No distortion of lower symmetry was looked for, except any that an order of spins or orbitals brings, so the crystal may be unstable against one.", "The values with spin–orbit coupling rest on a further run, with no atom moved and the spins started along c. All the others leave it out. With Pa to Cm we haven't tested the coupling's effect on the formation energy against measurement, and it can differ much between functionals and between programs.", "The hull is built from a list of measured and predicted phases of these elements, in the same method. Most of those were relaxed by a learned potential and then loosely by DFT, which in a few left the potential's cell as it was.", "In our tests the cohesive energies of Th to Cm missed by up to 1 eV per atom.", "Without spin–orbit coupling, which lowers free atoms of Tl, Pb, Bi and Po, the cohesive energy is too high.", "The density takes Pu's mass number as 244.", "A label such as Tl1 counts that element's sites, in the structure's order.", "Our list of phases has no other structure of this formula, so none was compared.", "A partly filled 5f shell has several states in r²SCAN, and a calculation can end in one that is up to 0.1 eV per atom above the lowest, with another gap and another ranking of the magnetic orders.", "The moments on plutonium are the spins alone, without the orbital moment, which opposes the spin and is usually as large or larger. The real moments on plutonium, and their order, may be quite different, or they may vanish. With five 5f electrons plutonium's real moment is about 1 μB at most, and with six it is zero, so a larger spin here doesn't mean a larger real moment.", "Plutonium has no stable isotope, so this crystal is radioactive.", "r²SCAN+rVV10 can choose the wrong magnetic order, or give one to a crystal that really has none."], "structure": {"cell": {"a": 6.814, "b": 12.056, "c": 7.707, "beta": 107.36}, "sites": [["Li", "2a", 0, 0, 0], ["Tl", "2d", 0, 0.5, 0.5], ["Tl", "4h", 0, 0.1599, 0.5], ["Pu", "4g", 0, 0.3338, 0], ["S", "4i", 0.2764, 0, 0.808], ["S", "8j", 0.241, 0.1746, 0.203]], "relaxed_in": "r²SCAN+rVV10", "before_relaxation": {"source": "a calculated one from the Alexandria database", "space_group": "C2/m", "cell": {"a": 6.913, "b": 11.997, "c": 7.75, "beta": 107.03}, "sites": [["Li", "2a", 0, 0, 0], ["Tl", "2d", 0, 0.5, 0.5], ["Tl", "4h", 0, 0.1615, 0.5], ["Pu", "4g", 0, 0.333, 0], ["S", "4i", 0.2822, 0, 0.8109], ["S", "8j", 0.2401, 0.1749, 0.1977]]}}, "values": {"formation_energy_eV_per_atom": -1.273, "energy_above_hull_meV_per_atom": 18, "cohesive_energy_eV_per_atom": 4.15, "band_gap_eV": 0.47, "gap_is_direct": false, "least_direct_gap_eV": 0.5, "density_g_per_cm3": 7.15, "volume_Å3_per_atom": 25.18, "magnetic_order": "antiferromagnetic", "kind_of_order_is_decided_in_this_method": null, "net_moment_μB_per_formula_unit": 0.0, "formation_energy_with_spin_orbit_eV_per_atom": -1.251, "band_gap_with_spin_orbit_eV": 0.45, "dimensions_of_bonding": 3, "is_polar": false, "nearest_neighbours_Å": {"Pu–S": 2.68, "Li–S": 2.72, "Tl–S": 3.15}, "neighbours": {"Li": "6 S (2 at 2.72 and 4 at 2.84 Å) [LiS₆ octahedron, angles 84 to 96°]", "Tl1": "6 S (2 at 3.18 and 4 at 3.22 Å) [TlS₆ octahedron, angles 76 to 104°]", "Tl2": "6 S (2 at 3.15 and 4 at 3.20 Å) [TlS₆ octahedron, angles 75 to 106°]", "Pu": "6 S (2 at 2.68, 2 at 2.69 and 2 at 2.70 Å) [PuS₆ octahedron, angles 83 to 94°]", "S1": "2 Pu at 2.68 Å, 1 Li at 2.72 Å and 3 Tl (1 at 3.18 and 2 at 3.20 Å)", "S2": "2 Pu at 2.69 and 2.70 Å, 1 Li at 2.84 Å and 3 Tl (1 at 3.15, 1 at 3.20 and 1 at 3.22 Å)"}, "shortest_distances_of_other_pairs_Å": {"Tl–Tl": 3.86, "Li–Pu": 3.95, "Pu–Pu": 3.96}, "lowest_mixture_of_other_formulas": [{"formula": "Tl4PuS4", "space_group": "C2/m", "share_of_atoms": 0.525, "formation_energy_eV_per_atom": -0.936, "structure_is_from": "Alexandria"}, {"formula": "Pu3S5", "space_group": "Pnma", "share_of_atoms": 0.2, "formation_energy_eV_per_atom": -2.043, "structure_is_by_analogy": true}, {"formula": "TlPu2S6", "space_group": "Immm", "share_of_atoms": 0.15, "formation_energy_eV_per_atom": -1.349, "structure_is_by_analogy": true}, {"formula": "Li2S", "space_group": "Fm-3m", "share_of_atoms": 0.125, "formation_energy_eV_per_atom": -1.511, "structure_is_from": "the Materials Project"}], "energy_above_that_mixture_meV_per_atom": 18}, "notes_on_the_results": {"notes": ["Through its 6 S, Li shares edges with 6 Tl and 6 Pu, and corners with 6 Tl. Through its 6 S, each Tl shares edges with 2 Li, 6 Tl and 4 Pu, and corners with 2 Li and 4 Pu. Through its 6 S, Pu shares edges with 3 Li, 6 Tl and 3 Pu, and corners with 6 Tl.", "The formation energy is relative to bcc Li, hcp Tl, distorted δ-Pu (not its usual form, antiferromagnetic in r²SCAN+rVV10, unlike the real metal) and orthorhombic S₈.", "Its gap is called direct or indirect in the zone of the magnetic cell, which is twice as large as the crystal's primitive cell and folds its bands. r²SCAN puts the filled 5f levels of plutonium too high and the empty ones too low, so the real gap may be much wider than r²SCAN's.", "Spin–orbit coupling changes the gap by at most a third, and on average narrows the direct gaps by under a third of the least one, so the bands are taken not to be inverted by it.", "A run with spin–orbit coupling can settle in several states, so it was started both afresh and from the saved density of a run without the coupling. The start from the density gives the values with the coupling, since it ended 31 meV per Pu atom below the fresh start, which had a gap of 0.50 eV. These starts can't rule out a still lower state. Each run that read the density was on the DFT code, and its time includes a repeat of the run that saved it.", "The runs that ranked the magnetic orders may have filled the f orbitals differently. Another order may be as low or lower, so the one that is given isn't established."]}, "run_times": {"relaxation_and_ground_state": ["The learned potential PET-OMat, first guess at the structure, which DFT may not use (12 atoms): 7 s on 4 vCPUs (Intel Xeon).", "r²SCAN+rVV10 single point (12 atoms, 40 k-points, spin-polarised): 98 s on 4 vCPUs (Intel Xeon).", "r²SCAN+rVV10 single point, 16 runs (spin-polarised): from 14 s (12 atoms, 80 k-points, light settings) to 79 s (12 atoms, 192 k-points) on 16 vCPUs, summing to 11 min.", "r²SCAN+rVV10 single point (24 atoms, 80 k-points, spin-polarised): 5.9 min on 32 vCPUs (Intel Xeon).", "r²SCAN+rVV10 relaxation, 6 runs (spin-polarised): from 92 s to 6.4 min (both of those: 24 atoms, 90 k-points, 2 steps) on 16 vCPUs, summing to 19 min.", "r²SCAN+rVV10 relaxation, 4 runs (24 atoms, spin-polarised): from 6.0 min (40 k-points, 6 steps) to 13 min (36 k-points, 6 steps) on 32 vCPUs (Intel Xeon), summing to 42 min.", "r²SCAN+rVV10 single point with band energies, 4 runs (24 atoms, spin-polarised): from 77 s (90 k-points, bands at 21 k-points) to 2.9 min (90 k-points, bands at 20 k-points) on 16 vCPUs (Intel Xeon), summing to 8.2 min.", "r²SCAN+rVV10+SOC single point with band energies, 4 runs (24 atoms, 24 k-points): from 11 min (bands at 12 k-points) to 1.8 h (with a search for the band edges over many further k-points) on 16 vCPUs (Intel Xeon), summing to 3.5 h.", "Together these used 91 vCPU-hours."]}}